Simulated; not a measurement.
{"formula": "TeSe2", "space_group": "C2", "property": "surface energy and band edges", "of": {"face": "(1 1 0)", "terminations": ["Te, with Se at 0.99 Å beneath it as cut", "Se, with Se at 0.86 Å and Te at 1.85 Å beneath it as cut"]}, "method": {"name": "r²SCAN+rVV10 on a slab", "program": "dft"}, "notes": ["The cut breaks no bond between nearest neighbours.", "The slab's two sides differ, so its energy and stress are their means, and any pair of numbers is in the order of the terminations.", "The slab is bare and stoichiometric. A learned potential (PET-OMat) chose its cut.", "The values leave out spin–orbit coupling.", "The remaining notes are on the crystal's structure and ground state.", "Without spin–orbit coupling, a narrow gap in r²SCAN+rVV10 of a compound of Sb, Te, Hg or Tl can be too wide as well as too narrow."], "caution": "Some of these results are doubtful; see the notes after them.", "values": {"mean_surface_energy_J_per_m2": null, "ionisation_energy_eV": null, "electron_affinity_eV": null}, "structure": {"cell": {"a": 7.6, "b": 4.257, "c": 5.345, "beta": 91.11}, "sites": [["Te", "2a", 0, 0, 0], ["Se", "4c", 0.1157, 0.6172, 0.6599]], "relaxed_in": "r²SCAN+rVV10", "starting_structure": "a calculated one from the Materials Project", "slab": {"atoms": 21, "thickness_A": 26.0, "surface_cell": {"a": 4.36, "b": 5.35, "gamma": 91.0}}}, "ground_state": {"method": "r²SCAN+rVV10", "program": "dft", "energy_above_hull_meV_per_atom": 0, "magnetic_order": "none"}, "notes_on_the_results": {"notes": ["As cut, the slab seems to have an electric field inside, from a polar cut or from charge that passes between its sides, and it wasn't relaxed. Another termination of this face needn't have one. Such a field tilts a slab's levels, and makes its energy depend on its thickness. So its figures are unreliable, and none is given as a value."], "on_the_method": {"known_error": "None applies, since it gives no value."}}, "run_times": {"this_property": ["The learned potential PET-OMat, first guess at the structure, which DFT may not use (3 atoms): 12 s on 4 vCPUs (AMD EPYC).", "The learned potential PET-OMat, screening and relaxations of candidate slabs, 5 runs (at most 128 atoms): from 33 s (1 face) to 73 s (12 faces) on 16 vCPUs, summing to 4.6 min.", "r²SCAN+rVV10 relaxation in a fixed cell (12 atoms, 12 k-points, cell with vacuum, 5 steps): 32 s on 4 vCPUs (Intel Xeon 6975P-C).", "r²SCAN+rVV10 single point, 3 runs: from 10 s (6 atoms, 72 k-points) to 25 s (12 atoms, 20 k-points, cell with vacuum) on 4 vCPUs, summing to 51 s.", "r²SCAN+rVV10 relaxation in a fixed cell, 5 runs (cell with vacuum): from 11 s (18 atoms, 12 k-points, 2 steps) to 48 s (42 atoms, 6 k-points, 6 steps) on 16 vCPUs (AMD EPYC), summing to 3.0 min.", "r²SCAN+rVV10 single point, 5 runs: from 7 s (3 atoms, 140 k-points) to 29 s (18 atoms, 20 k-points, cell with vacuum) on 4 vCPUs (AMD EPYC), summing to 64 s.", "r²SCAN+rVV10 single point, 12 runs: from 11 s (30 atoms, 4 k-points, cell with vacuum) to 90 s (21 atoms, 143 k-points, cell with vacuum) on 16 vCPUs (AMD EPYC), summing to 5.4 min.", "r²SCAN+rVV10 single point with band energies, 3 runs (cell with vacuum): from 26 s (18 atoms, 20 k-points, bands at 33 k-points) to 77 s (42 atoms, 9 k-points, bands at 20 k-points) on 16 vCPUs (AMD EPYC), summing to 3.0 min.", "r²SCAN+rVV10 single point with band energies, 2 runs (3 atoms, bands at 1 k-point): 5 s (90 k-points) and 7 s (196 k-points) on 4 vCPUs (AMD EPYC).", "HSE06 single point with band energies (3 atoms, 196 k-points, bands at 8 k-points): 19 s on 16 vCPUs (AMD EPYC).", "HSE06 single point, 3 runs (cell with vacuum): from 19 s (12 atoms, 9 k-points) to 48 s (30 atoms, 4 k-points) on 16 vCPUs (AMD EPYC), summing to 1.9 min.", "Together these used 5.0 vCPU-hours.", "These runs were for 5 cuts of its faces together."]}}